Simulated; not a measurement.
{"formula": "Y6ZnSe4", "space_group": "Cmcm", "property": "relaxed structure and formation energy", "method": {"name": "r²SCAN+rVV10", "program": "dft", "known_error": "On compounds with a large volume per atom in our tests, it missed measured formation enthalpies by 0.06 eV per atom and volumes by 1.7% on average. Its competing phases and elements may have used any of our builds. Put on one zero, their energies agreed within 0.13 meV per atom in nine of ten, but about one magnetic run in fifty ended in another state."}, "notes": ["The hull is built from a list of measured and predicted phases of these elements, in the same method. Most of those were relaxed by a learned potential and then loosely by DFT, which in a few left the potential's cell as it was.", "In our tests the cohesive energies of 22 transition metals missed by 0.4 eV per atom on average, and a compound carries its elements' errors in proportion.", "The states at the Fermi level are averaged over about 0.1 eV.", "A label such as Y1 counts that element's sites, in the structure's order.", "The formation energy is relative to hcp Y (ferromagnetic in r²SCAN+rVV10, unlike the real metal; the moments lower that metal by about 40 meV per Y atom), hcp Zn and trigonal Se.", "Our list of phases has no other structure of this formula, so none was compared."], "values": {"formation_energy_eV_per_atom": -1.571, "energy_above_hull_meV_per_atom": 24, "cohesive_energy_eV_per_atom": 5.08, "band_gap_eV": 0.0, "states_at_fermi_level_per_eV_per_atom": 0.66, "unenhanced_sommerfeld_coefficient_mJ_per_K2_per_mol_of_atoms": 1.56, "density_g_per_cm3": 5.54, "volume_Å3_per_atom": 24.91, "magnetic_order": "none", "dimensions_of_bonding": 3, "is_polar": false, "nearest_neighbours_Å": {"Y–Se": 2.8, "Y–Zn": 2.96}, "neighbours": {"Y1": "6 Se (2 at 2.80 and 4 at 2.85 Å) [YSe₆ octahedron]", "Y2": "2 Se at 2.82 Å and 2 Zn at 2.96 Å", "Y3": "5 Se (2 at 2.83, 2 at 2.88 and 1 at 2.92 Å) and 1 Zn at 3.56 Å [YSe₅ square pyramid]", "Y4": "3 Se (2 at 2.86 and 1 at 2.88 Å), 2 Zn at 3.02 Å and 1 Y at 3.42 Å", "Zn": "8 Y (2 at 2.96, 4 at 3.02 and 2 at 3.56 Å)", "Se1": "6 Y at 2.80 to 2.86 Å", "Se2": "6 Y (2 at 2.85, 3 at 2.88 and 1 at 2.92 Å)"}, "lowest_mixture_of_other_formulas": [{"formula": "Y6ZnSe5", "space_group": "C2/m", "share_of_atoms": 0.873, "formation_energy_eV_per_atom": -1.811, "structure_is_from": "Alexandria"}, {"formula": "Y", "share_of_atoms": 0.073}, {"formula": "Y2Zn", "space_group": "Pnma", "share_of_atoms": 0.054, "formation_energy_eV_per_atom": -0.272, "structure_is_from": "OQMD"}], "energy_above_that_mixture_meV_per_atom": 24}, "structure": {"cell": {"a": 4.012, "b": 13.251, "c": 20.619}, "sites": [["Y", "4a", 0, 0, 0], ["Y", "4c", 0, 0.1699, 0.25], ["Y", "8f", 0, 0.2729, 0.5915], ["Y", "8f", 0, 0.446, 0.167], ["Zn", "4c", 0, 0.8344, 0.25], ["Se", "8f", 0, 0.0851, 0.1244], ["Se", "8f", 0, 0.3592, 0.0389]], "relaxed_in": "r²SCAN+rVV10", "before_relaxation": {"source": "a calculated one from the Alexandria database", "space_group": "Cmcm", "cell": {"a": 4.033, "b": 13.383, "c": 20.743}, "sites": [["Y", "4a", 0, 0, 0], ["Y", "4c", 0, 0.1721, 0.25], ["Y", "8f", 0, 0.2735, 0.5902], ["Y", "8f", 0, 0.4462, 0.1668], ["Zn", "4c", 0, 0.8349, 0.25], ["Se", "8f", 0, 0.0853, 0.1251], ["Se", "8f", 0, 0.3597, 0.0393]]}}, "notes_on_the_results": {"notes": ["DFT reaches this structure both by itself and after a learned potential has taken the relaxation's first steps. No distortion of lower symmetry was looked for, except any that an order of spins or orbitals brings, so the crystal may be unstable against one.", "Through its 2 to 6 Se, each Y shares edges with 0 to 12 Y, and corners with 6 to 10 Y (Y–Se–Y 84 to 180°). That count leaves out Zn.", "No lower state came from starting with parallel or opposed spins."]}, "run_times": {"relaxation_and_ground_state": ["The learned potential PET-MAD, first guess at the structure, which DFT may not use (22 atoms): 11 s on 4 vCPUs (AMD EPYC).", "r²SCAN+rVV10 single point, 16 runs: from 12 s (22 atoms, 96 k-points, light settings) to 1.9 min (44 atoms, 48 k-points, spin-polarised, light settings) on 16 vCPUs, summing to 12 min.", "r²SCAN+rVV10 relaxation, 2 runs (22 atoms): 17 s (40 k-points, 4 steps) and 32 s (80 k-points, 7 steps) on 16 vCPUs (AMD EPYC).", "r²SCAN+rVV10 single point with band energies (22 atoms, 80 k-points, bands at 112 k-points): 34 s on 16 vCPUs (AMD EPYC).", "Together these used 3.5 vCPU-hours."]}}